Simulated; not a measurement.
{"formula": "BaSrBiSbO6", "space_group": "P-1", "property": "refractive index and optical absorption", "method": {"name": "r²SCAN by independent particles, moved to HSE06's gap, without excitons, local fields, phonons or spin–orbit coupling", "program": "dft", "known_error": "In our tests on 54 crystals with direct gaps over 1.2 eV, it missed the refractive index measured below the gap by 3% on average, while Abbe numbers were about a quarter too high, and absorption near the edge was often only half the measured."}, "notes": ["If p, d or f levels of Bi and Sb form a band edge, spin–orbit coupling mixes them, which can brighten a weak or forbidden transition, though not one that parity forbids.", "The onsets share the error of HSE06's gap. In our tests on 56 compounds of Tl, Pb or Bi, HSE06 without spin–orbit coupling missed the measured gap by 0.5 eV on average, and was usually too wide.", "Coordinates of k are in the reciprocal axes of the conventional cell.", "The remaining notes are on the crystal's structure and ground state.", "With spin–orbit coupling a gap in r²SCAN is usually too narrow, so it needn't be nearer the real one than the gap without."], "caution": "Some of these results are doubtful; see the notes after them.", "structure": {"cell": {"a": 5.999, "b": 6.007, "c": 8.468, "alpha": 89.58, "beta": 89.41, "gamma": 89.85}, "sites": [["Ba", "2i", 0.0041, 0.5198, 0.2505], ["Sr", "2i", 0.4905, 0.0302, 0.2476], ["Bi", "1a", 0, 0, 0], ["Bi", "1h", 0.5, 0.5, 0.5], ["Sb", "1b", 0, 0, 0.5], ["Sb", "1e", 0.5, 0.5, 0], ["O", "2i", 0.0861, 0.9965, 0.7289], ["O", "2i", 0.2075, 0.2542, 0.462], ["O", "2i", 0.2378, 0.299, 0.0275], ["O", "2i", 0.2557, 0.7955, 0.4502], ["O", "2i", 0.3098, 0.7691, 0.0454], ["O", "2i", 0.439, 0.5389, 0.77]], "relaxed_in": "r²SCAN", "starting_structure": "a calculated one from the Alexandria database"}, "values": {"refractive_index_at_long_wavelengths": 2.13, "electronic_permittivity": 4.53, "refractive_index_at_589_nm": 2.21, "refractive_index_at_589_nm_by_polarisation": {"at 42° from c": 2.19, "at 48° from b": 2.2, "at 34° from a": 2.22}, "birefringence_at_long_wavelengths": 0.026, "birefringence_at_589_nm": 0.03, "abbe_number": 19, "onset_of_direct_absorption_at_1_per_μm_eV": 3.88, "onset_above_band_gap_eV": 0.97, "onset_of_direct_absorption_at_10_per_μm_eV": 3.99, "direct_absorption_at_589_nm_per_μm": 0, "efficiency_of_an_ideal_solar_cell_0.5_μm_thick_by_direct_absorption_percent": 0.1}, "ground_state": {"method": "r²SCAN", "program": "dft", "energy_above_hull_meV_per_atom": 19, "magnetic_order": "none"}, "notes_on_the_results": {"notes": ["Every transition is moved up by 0.67 eV, which makes the least direct gap 3.88 eV, as in HSE06. The band gap in HSE06 is 2.91 eV, and without phonons nothing is absorbed between the two.", "The transition across r²SCAN's least direct gap, at the zone-boundary point k = (0, 0.5, 0.5), is weak: its Kane energy 2|p|²/m is 0.93 eV, as a mean over polarisations. The first transition at that point whose mean Kane energy is 1 eV or more lies 0.07 eV higher.", "The polarisations' onsets lie close together: their spread, from where one reaches 1 per μm to where all do, is 0.05 eV.", "Up to 11 eV, the mean ε₂, smoothed by 0.1 eV, has peaks of 4.3 at 4.3 eV, 6.0 at 5.8 eV, 4.3 at 7.3 eV and 4.3 at 9.5 eV.", "Sunlight (AM1.5G) offers 2.4 mA/cm² above the band gap of 2.91 eV, of which a film 500 nm thick on a mirror, with no reflection at its front, absorbs 0.0 by direct transitions. With only the radiative loss of a perfect absorber with that gap, a film's efficiency would be 0.1%. With so indirect a gap a real film also absorbs with a phonon's help, as silicon does, and could be far more efficient.", "Spin–orbit coupling, which is left out, narrows the least direct gap by 0.77 eV, and may move the onsets by as much. A solar cell's efficiency could be far from this one.", "The remaining notes are on the crystal's structure and ground state.", "Without spin–orbit coupling, a wide gap in r²SCAN of an oxide of Bi is typically within about 10% of the measured edge of absorption."]}, "run_times": {"this_property": ["HSE06 single point with band energies (20 atoms, 32 k-points, bands at 2 k-points): 61 s on 16 vCPUs (AMD EPYC).", "r²SCAN single point with independent-particle optics (20 atoms, 60 k-points, 170 bands, k·p interpolation between the k-points): 30 s on 16 vCPUs (AMD EPYC).", "r²SCAN single point with independent-particle optics (20 atoms, 60 k-points, 1 k-point for the optics, 53 empty bands): 16 s on 16 vCPUs (AMD EPYC).", "Together these used 29 vCPU-minutes."]}}